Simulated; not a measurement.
{"formula": "TiCuZnGa", "space_group": "Pmmm", "property": "electric field gradients and quadrupole couplings", "method": {"name": "r²SCAN", "program": "dft", "known_error": "In our tests on 74 crystals, none a known magnet or with a U, 83 quadrupole couplings lay typically 10% from the measured ones, but small ones can be far off, and in four salts with nearly degenerate d orbitals Fe's Mössbauer splittings were mostly 1.6 to 3 times too large."}, "notes": ["The gradients are for atoms at rest. Vzz is the tensor's principal value of largest size. A coupling is the size of eQVzz/h, for the isotope's tabulated quadrupole moment Q (Stone, IAEA, INDC(NDS)-0833, 2021).", "The gradients are those of the magnetic state, whose order, uneven filling of the orbitals or slight distortion can give a site a gradient or an asymmetry that the structure's symmetry forbids. Where it makes a site's atoms differ, the largest is given. An NQR line leaves out the hyperfine field of that order, which would split it."], "caution": "Some of these results are doubtful; see the notes after them.", "structure": {"cell": {"a": 3.784, "b": 3.79, "c": 3.946}, "sites": [["Ti", "1a", 0, 0, 0], ["Cu", "1g", 0, 0.5, 0.5], ["Zn", "1d", 0.5, 0, 0.5], ["Ga", "1f", 0.5, 0.5, 0]], "relaxed_in": "r²SCAN", "starting_structure": "a calculated one from the Alexandria database"}, "values": {"sites": {"Ti": {"Vzz_1e21_V_per_m2": 0.62, "asymmetry": 0.73, "isotope": "49Ti", "quadrupole_coupling_size_MHz": 3.7, "highest_NQR_line_MHz": 0.747}, "Cu": {"Vzz_1e21_V_per_m2": 1.7, "asymmetry": 0.52, "Vzz_axis": "along a", "isotope": "63Cu", "quadrupole_coupling_size_MHz": 9.04, "highest_NQR_line_MHz": 4.72}, "Zn": {"Vzz_1e21_V_per_m2": 3.88, "asymmetry": 0.19, "isotope": "67Zn", "quadrupole_coupling_size_MHz": 11.4, "highest_NQR_line_MHz": 3.41}, "Ga": {"Vzz_1e21_V_per_m2": 8.29, "asymmetry": 0.01, "isotope": "69Ga", "quadrupole_coupling_size_MHz": 34.3, "highest_NQR_line_MHz": 17.1}}}, "ground_state": {"method": "r²SCAN", "program": "dft", "energy_above_hull_meV_per_atom": 56, "magnetic_order": "antiferromagnetic", "kind_of_order_is_decided_in_this_method": false}, "notes_on_the_results": {"notes": ["By Löwdin's projections, Cu's d orbitals hold 9.71 electrons, and dxy + dx²−y² − (dxz + dyz)/2 − dz² is −0.04, with z along the axis of Vzz. These counts move charge from anions to cations, so they compare only between sites with like neighbours, and to about 0.03 electron. A positive imbalance makes Vzz more positive, but uneven p orbitals, which aren't counted, often outweigh it.", "At Ti, Zn and Ga, a coarser mesh of k-points may change the gradient by up to a quarter, or by 0.04 × 10²¹ V/m² where it is small.", "The remaining notes are on the crystal's structure and ground state.", "The magnetic order is undecided, since the lowest states are too close to rank with confidence. Only some starts reach its moments, and DFT often gives such a metal moments that the real one lacks, so this one's may not be real."]}, "run_times": {"this_property": ["r²SCAN single point with electric field gradients, 2 runs (8 atoms, spin-polarised): 35 s (12×12×12 k-mesh) and 57 s (15×15×15 k-mesh) on 16 vCPUs (AMD EPYC).", "r²SCAN single point (8 atoms, 2,025 k-points, spin-polarised): 46 s on 16 vCPUs (AMD EPYC).", "Together these used 37 vCPU-minutes."]}}